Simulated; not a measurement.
{"formula": "Pd2Bi", "space_group": "Cmc2_1", "property": "relaxed structure and formation energy", "method": {"name": "r²SCAN", "program": "dft", "known_error": "On compounds other than oxides and halides in our tests, it missed measured formation enthalpies by 0.06 eV per atom and volumes by 1.6% on average. Its competing phases and elements may have used any of our builds. Put on one zero, their energies agreed within 0.13 meV per atom in nine of ten, but about one magnetic run in fifty ended in another state."}, "notes": ["A learned potential took the relaxation's first steps, and DFT finished it. No distortion of lower symmetry was looked for, except any that an order of spins or orbitals brings, so the crystal may be unstable against one.", "The values with spin–orbit coupling rest on a further run, with no atom moved. All the others leave it out. In our tests on four compounds of Pb, formation energies lay 0.12 eV per atom below measured enthalpies on average without the coupling, and 0.03 below with it.", "The hull is built from a list of measured and predicted phases of these elements, in the same method. Most of those were relaxed by a learned potential and then loosely by DFT, which in a few left the potential's cell as it was.", "In our tests the cohesive energies of 22 transition metals missed by 0.4 eV per atom on average, and a compound carries its elements' errors in proportion.", "Without spin–orbit coupling, which lowers free atoms of Tl, Pb, Bi and Po, the cohesive energy is too high.", "The states at the Fermi level are averaged over about 0.1 eV.", "A label such as Pd1 counts that element's sites, in the structure's order.", "The formation energy is relative to fcc Pd (ferromagnetic in r²SCAN, unlike the real metal; the moments lower that metal by about 10 meV per Pd atom) and rhombohedral Bi."], "structure": {"cell": {"a": 3.513, "b": 18.215, "c": 7.138}, "sites": [["Pd", "4a", 0, 0.0436, 0], ["Pd", "4a", 0, 0.1746, 0.4037], ["Pd", "4a", 0, 0.3318, 0.5604], ["Pd", "4a", 0, 0.4122, 0.1881], ["Bi", "4a", 0, 0.2065, 0.7829], ["Bi", "4a", 0, 0.4446, 0.8161]], "relaxed_in": "r²SCAN", "before_relaxation": {"source": "a calculated one from the Alexandria database", "space_group": "Cmc2_1", "cell": {"a": 3.51, "b": 18.445, "c": 7.232}, "sites": [["Pd", "4a", 0, 0.0436, 0], ["Pd", "4a", 0, 0.1747, 0.4048], ["Pd", "4a", 0, 0.3319, 0.561], ["Pd", "4a", 0, 0.413, 0.1871], ["Bi", "4a", 0, 0.2066, 0.7822], ["Bi", "4a", 0, 0.4443, 0.8162]]}}, "values": {"formation_energy_eV_per_atom": -0.221, "energy_above_hull_meV_per_atom": 44, "cohesive_energy_eV_per_atom": 3.72, "band_gap_eV": 0.0, "states_at_fermi_level_per_eV_per_atom": 0.27, "unenhanced_sommerfeld_coefficient_mJ_per_K2_per_mol_of_atoms": 0.64, "density_g_per_cm3": 12.27, "volume_Å3_per_atom": 19.03, "magnetic_order": "none", "formation_energy_with_spin_orbit_eV_per_atom": -0.161, "band_gap_with_spin_orbit_eV": 0.0, "states_at_fermi_level_with_spin_orbit_per_eV_per_atom": 0.26, "dimensions_of_bonding": 3, "is_polar": true, "nearest_neighbours_Å": {"Pd–Bi": 2.72}, "neighbours": {"Pd1": "5 Bi (2 at 2.84, 2 at 2.87 and 1 at 3.35 Å) and 6 Pd (2 at 2.90, 2 at 2.95 and 2 at 3.26 Å)", "Pd2": "5 Bi (1 at 2.77, 2 at 2.86 and 2 at 2.92 Å) and 5 Pd (2 at 3.02, 1 at 3.07 and 2 at 3.12 Å)", "Pd3": "4 Bi (2 at 2.74, 1 at 2.75 and 1 at 2.78 Å) and 6 Pd at 2.90 to 3.07 Å", "Pd4": "4 Bi (1 at 2.72, 1 at 2.76 and 2 at 2.87 Å) and 9 Pd at 2.95 to 3.51 Å", "Bi1": "9 Pd (8 at 2.74 to 2.92 and 1 at 3.35 Å)", "Bi2": "9 Pd at 2.72 to 2.87 Å"}, "shortest_distances_of_other_pairs_Å": {"Bi–Bi": 3.51}, "lowest_mixture_of_other_formulas": [{"formula": "Pd5Bi2", "space_group": "C2/m", "share_of_atoms": 0.778, "formation_energy_eV_per_atom": -0.256, "structure_is_from": "the Materials Project"}, {"formula": "PdBi", "space_group": "P6_3/mmc", "share_of_atoms": 0.222, "formation_energy_eV_per_atom": -0.298, "structure_is_from": "the Materials Project"}], "energy_above_that_mixture_meV_per_atom": 44}, "measured": ["Measured on BiPd2 (B8_1, P63/mmc): band gap 0 eV (a metal, no gap).", "Measured on BiPd2 (phase not stated): band gap 0 eV (a metal, no gap)."], "notes_on_the_results": {"notes": ["Another structure of this formula, one from Alexandria in space group I4/mmm, lies 13 meV per atom below the crystal. That structure has a formation energy of −0.234 eV per atom and 18.6 Å³ per atom, and is listed with 3 atoms in its primitive cell. On its own mesh of k-points, that structure's gap is zero in r²SCAN.", "The relaxed crystal is itself among the listed phases, one built by analogy with a form of Pd₂Sb.", "No lower state came from starting with parallel spins.", "Its electrons could fill whole bands, but these overlap the next by at least 0.76 eV."]}, "run_times": {"relaxation_and_ground_state": ["The learned potential PET-MAD, first guess at the structure, which DFT may not use (12 atoms): 8 s on 4 vCPUs (AMD EPYC).", "r²SCAN single point, 4 runs (12 atoms): from 23 s (144 k-points, light settings) to 48 s (144 k-points, spin-polarised, light settings) on 4 vCPUs (Intel Xeon), summing to 2.5 min.", "r²SCAN single point (12 atoms, 400 k-points): 24 s on 16 vCPUs (Intel Xeon).", "r²SCAN relaxation (12 atoms, 200 k-points, 5 steps): 25 s on 16 vCPUs (Intel Xeon).", "r²SCAN single point with band energies (12 atoms, 240 k-points, bands at 186 k-points): 37 s on 16 vCPUs (Intel Xeon).", "r²SCAN single point with density of states (12 atoms, 80 k-points, 640-point k-mesh for the density of states): 24 s on 16 vCPUs (Intel Xeon).", "r²SCAN+SOC single point with density of states (12 atoms, 80 k-points, 640-point k-mesh for the density of states): 3.4 min on 16 vCPUs (Intel Xeon).", "Together these used 94 vCPU-minutes."]}}